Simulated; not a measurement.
{"formula": "Ni2Ga3", "space_group": "P-3m1", "property": "shifts of the vibrations at Γ with pressure", "method": {"name": "harmonic modes at Γ, from force constants by perturbation theory in r²SCAN, in cells with 2% less and more volume, with the shape and atoms relaxed", "program": "The DFT code, with our own scripts for the modes and their slopes", "known_error": "In our only test on a metal, Sb, the slope was nearly twice the measured one, while in 14 insulators without moments, half of 62 measured slopes, all under 10 cm⁻¹ per GPa, were met within 0.4."}, "notes": ["A Grüneisen parameter is −d ln ν/d ln V, and a slope is that times the frequency over the bulk modulus, both at zero pressure and 0 K.", "In our tests, two codes' Grüneisen parameters differed by up to 0.15 for lines above 170 cm⁻¹, and mostly by up to 0.4 for those from 90 to 150, and none under 90 was compared. For a line near 90 cm⁻¹ that pressure softens fast, they were −5.9 and −4.4.", "In our tests on 20 non-magnetic metals in r²SCAN, 1.5 times the k-points along each axis changed the highest line's Grüneisen parameter by 3% or less in 18, and by 10 and 14% in the other two.", "The k-points can move a metal's low modes far: in our tests a denser mesh raised one by half in one metal, and made a large imaginary one real in another."], "caution": "Some of these results are doubtful; see the notes after them.", "structure": {"cell": {"a": 4.023, "c": 4.846}, "sites": [["Ni", "2d", "1/3", "2/3", 0.142], ["Ga", "1a", 0, 0, 0], ["Ga", "2d", "1/3", "2/3", 0.6406]], "relaxed_in": "r²SCAN", "starting_structure": "a measured one from the Crystallography Open Database"}, "values": {"highest_mode_slope_cm-1_per_GPa": 3.6, "highest_mode_gruneisen_parameter": 1.9, "least_gruneisen_parameter_of_modes_from_50_cm-1": 1.2, "modes": [{"frequency_cm-1": 132, "symmetry": "A2u", "allowed_in": "infrared", "gruneisen_parameter": 1.2, "slope_cm-1_per_GPa": 1.1, "kinetic_energy_and_motion": "Ga 87%"}, {"frequency_cm-1": 138, "symmetry": "Eu", "allowed_in": "infrared", "gruneisen_parameter": 2.4, "slope_cm-1_per_GPa": 2.3, "kinetic_energy_and_motion": "Ga 72%, Ni 28%"}, {"frequency_cm-1": 147, "symmetry": "Eg", "allowed_in": "Raman", "gruneisen_parameter": 1.7, "slope_cm-1_per_GPa": 1.8, "kinetic_energy_and_motion": "Ga 79%, Ni 21%"}, {"frequency_cm-1": 177, "symmetry": "A1g", "allowed_in": "Raman", "gruneisen_parameter": 1.66, "slope_cm-1_per_GPa": 2.0, "kinetic_energy_and_motion": "Ga 55%, Ni 45%"}, {"frequency_cm-1": 210, "symmetry": "Eg", "allowed_in": "Raman", "gruneisen_parameter": 2.46, "slope_cm-1_per_GPa": 3.6, "kinetic_energy_and_motion": "Ni 79%, Ga 21%"}, {"frequency_cm-1": 252, "symmetry": "Eu", "allowed_in": "infrared", "gruneisen_parameter": 2.13, "slope_cm-1_per_GPa": 3.8, "kinetic_energy_and_motion": "Ga 64%, Ni 36%"}, {"frequency_cm-1": 269, "symmetry": "A2u", "allowed_in": "infrared", "gruneisen_parameter": 1.88, "slope_cm-1_per_GPa": 3.5, "kinetic_energy_and_motion": "Ni 51%, Ga 49%"}, {"frequency_cm-1": 274, "symmetry": "A1g", "allowed_in": "Raman", "gruneisen_parameter": 1.9, "slope_cm-1_per_GPa": 3.6, "kinetic_energy_and_motion": "Ni 55%, Ga 45%"}], "bulk_modulus_GPa": 143, "percent_change_of_axes_for_1_percent_of_volume": {"a": 0.36, "c": 0.28}}, "ground_state": {"method": "r²SCAN", "program": "dft", "energy_above_hull_meV_per_atom": 0, "magnetic_order": "none"}, "notes_on_the_results": {"notes": ["If it's really a metal, free electrons largely hide the infrared lines.", "A separate calculation of its harmonic spectrum, by frozen waves, found no imaginary mode at its own wavevectors."]}, "run_times": {"this_property": ["r²SCAN relaxation in a fixed cell, 5 runs (5 atoms, 1,470 k-points): from 6 s (1 step) to 9 s (3 steps) on 16 vCPUs, summing to 40 s.", "r²SCAN DFPT Γ-point phonons with their ground state, 3 runs (5 atoms, 1,470 k-points): 3.1 to 4.4 min each on 16 vCPUs, summing to 12 min.", "Together these used 3.3 vCPU-hours."]}}